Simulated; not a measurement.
{"what": "The least recoil energy that knocks Al off a surface, as in sputtering and in the ion step of plasma atomic layer etching", "surface": "bare Al(100)", "kick": "It's given to the Al atom, 50° from the outward normal, towards one azimuth that was drawn at random from those with no atom straight ahead.", "series": "Other records change the material, its ending, the modifier, its coverage, the kicked atoms or the angle.", "method": "Born–Oppenheimer molecular dynamics in plane-wave PAW DFT, with r²SCAN in VASP, a cutoff of 400 eV and no dipole correction. It has a shifted 2×2 mesh, Gaussian smearing of 0.2 eV, whose free energy it follows, and the PAW file Al.", "search": "The kicked atoms are given one common velocity, and the rest start still, at 0 K. Velocity Verlet moves them on VASP's forces, with no thermostat and a time step that keeps each move under about 0.1 Å. As bonds stretch, the electrons are solved again from spin-polarised starts, and a lower state is taken. A trial near the threshold then goes back to about where that state became the lower. The energy that it still gains is added to the outward motion of the kicked atoms and their ligands. A trial ends once the leading atom has turned back, or has come clear, with whatever it carries, by 2.5 Å more than the covalent radii's sum and at least 4 Å, or by 0.8 Å less once it's over the whole slab and pulled by under 0.2 eV/Å. One that does neither in 1.6 ps or 700 steps, or that nears the slab's next image, counts as not leaving. One that is clear counts as leaving if it has energy to spare. That is its kinetic energy along the normal, less the binding that remains and the numerical drift of the total energy, of which a hot molecule, or one with atoms that weren't kicked, is charged only its rise's share. The binding comes from the slab and the fragment calculated apart, each neutral and as it stands. Kicks are tried until one that takes it off and one that doesn't lie within 6%. That assumes that a stronger kick never does less, which can fail where the atom runs into others or can take them with it. Where that seemed likely, a weaker kick was tried too.", "limits": "This is one site and one direction, and counts only the first flight. What leaves is taken to be neutral, and the electrons stay in their lowest state that was found. Their total spin is free to change, which a real flight may be too quick for, and would then cost more. There are no vibrations, which would spread the threshold, and no spin–orbit coupling, which would lower it for a heavy open-shell atom. It isn't the ion energy at which sputtering begins, since an ion passes on only part of its energy, and that has to be turned outwards.", "check_against_measurements": "Three thresholds in r²SCAN were checked against electron-beam damage. A threshold's largest part is the energy to free an atom, which was checked by 24 elements' cohesive energies, without zero-point or spin–orbit terms. In r²SCAN those are a mean of 0.36 eV (6%) off, and the differences between elements 0.51 eV (25%), of which 94% have the right sign. The three thresholds meet the marks that were set beforehand, but those differences miss theirs, of 20%, so a comparison between elemental solids is rough. Al's own cohesive energy is 3.61 eV, 6.5% over the measured one (Kittel, 2005).", "slab": "Al₈₀, over 127 Å². The slab was cut from the bulk crystal, with 5 atomic layers. The lowest 2 are held at the bulk's places. Its lattice is r²SCAN+rVV10's, from our DFT code. Its free atoms were relaxed in r²SCAN in VASP, to a largest force of 0.03 eV/Å. The relaxation was local, and in this one cell, so it can miss a reconstruction of the real face.", "threshold_in_r²SCAN": {"eV": 7.74, "between_eV": [7.51, 7.923], "found": "where the spare energy vanishes, by interpolation", "the_Al_leaves_just_above_it_as": "Al", "ratio_to_the_frozen_removal_energy": 1.84, "note": "After a kick of 7.51 eV, Al comes clear, but too slowly along the normal to get away. It then still has 3.0 eV of sideways motion, and wasn't followed further, so it might bounce off, and a kick under this threshold remove it in the end."}, "the_kicked_atoms": {"about": "In r²SCAN, before the kick. Bonds are judged by distance, up to 1.25 times the covalent radii's sum, but none is counted between a compound's cations, and only one for an H on a non-metal. Bader's charges scatter by about 0.1 e between like atoms.", "kicked_mass_Da": 27.0, "depth_of_the_Al_under_the_highest_atom_Å": 0.0, "bonds_to_the_rest_Å": {"Al–Al": [2.82, 2.82, 2.82, 2.82, 2.85, 2.85, 2.85, 2.85]}, "in_the_way": "Going straight, a kicked Al would pass 2.25 Å from Al 68. They're 2.82 Å apart at rest, and their covalent radii sum to 2.42.", "Bader_charges_e": {"the_kicked_Al": 0.03, "mean_of_the_atoms_that_hold_it": {"Al": 0.0}}}, "frozen_removal_energy": {"about": "The energy to take the kicked atoms far away with every atom frozen, theirs and the slab's, as single points on the r²SCAN structure. The slab and the free atoms are each neutral, and each the lowest that a few starting spins led to. The other methods start from r²SCAN's electronic states, and only rVV10 has long-range dispersion. Nothing relaxes, so it's more than a desorption energy.", "eV": {"r²SCAN": 4.2, "r²SCAN+rVV10": 4.36, "PBEsol": 4.42, "RPBE": 3.66}, "the_methods": "agree that it costs energy", "spread_eV": 0.75, "spread_%_of_r²SCAN's": 17.9, "moments_in_r²SCAN_μB": {"free Al": 1, "the slab that is left": 0.0}}, "trials_in_r²SCAN": [{"kick_eV": 7.51, "outcome": "Al comes clear, but would fall back", "after_fs": 161, "steps_calculated": 103, "highest_rise_Å": 4.93, "kinetic_energy_along_the_normal_eV": 0.22, "binding_that_remains_eV": 0.32, "spare_eV": -0.12, "gained_by_changes_of_spin_state_eV": 0.04, "drift_of_the_total_energy_%_of_the_kick": 0.2}, {"kick_eV": 7.923, "outcome": "Al leaves", "after_fs": 135, "steps_calculated": 94, "highest_rise_Å": 4.77, "kinetic_energy_along_the_normal_eV": 0.46, "binding_that_remains_eV": 0.36, "spare_eV": 0.1, "gained_by_changes_of_spin_state_eV": 0.03, "drift_of_the_total_energy_%_of_the_kick": 0.0}, {"kick_eV": 8.405, "outcome": "Al leaves", "after_fs": 121, "steps_calculated": 91, "highest_rise_Å": 4.69, "kinetic_energy_along_the_normal_eV": 0.72, "binding_that_remains_eV": 0.38, "spare_eV": 0.33, "gained_by_changes_of_spin_state_eV": 0.03, "drift_of_the_total_energy_%_of_the_kick": 0.0}, {"kick_eV": 9.612, "outcome": "Al leaves", "after_fs": 107, "steps_calculated": 93, "highest_rise_Å": 4.74, "kinetic_energy_along_the_normal_eV": 1.3, "binding_that_remains_eV": 0.36, "spare_eV": 0.93, "gained_by_changes_of_spin_state_eV": 0.03, "drift_of_the_total_energy_%_of_the_kick": 0.0}], "the_slowest_flight_that_left": {"about": "In r²SCAN, after the kick of 7.923 eV. The rise, the kinetic energy and the pull are along the normal, for the centre of mass of the kicked atoms with any ligands that hung on them, less any that have broken away. Their moment is that within the PAW spheres, which hold only part of it.", "columns": ["fs", "rise_Å", "kinetic_energy_eV", "the_cell's_potential_energy_eV", "pull_back_eV_per_Å", "moment_μB"], "rows": [[10.91, 0.52, 3.12, 0.65, 0.22, 0.0], [21.13, 1.0, 3.17, 1.1, -0.28, 0.0], [31.61, 1.51, 3.17, 1.12, 0.39, 0.0], [42.28, 2.0, 2.87, 1.55, 0.71, 0.0], [54.71, 2.55, 2.46, 2.08, 0.84, 0.0], [66.2, 3.01, 2.01, 2.48, 1.12, 0.0], [81.27, 3.53, 1.39, 3.06, 1.19, 0.0], [98.91, 4.03, 0.86, 3.59, 0.95, 0.0], [121.01, 4.51, 0.54, 3.9, 0.41, 0.09]], "hardest_pull_eV_per_Å": 1.2, "at_a_rise_of_Å": 3.33, "as_Al_comes_clear": {"angle_from_the_normal_deg": 69, "kinetic_energy_of_its_sideways_motion_eV": 3.21, "kinetic_energy_of_the_slab_eV": 0.22, "largest_move_of_an_atom_of_the_slab_Å": 0.37}}, "least_energy_of_a_particle_that_could_give_the_kick": {"about": "By the kinematics of one elastic head-on collision, from the r²SCAN threshold. They hold only for one direct hit from behind the atom, as by an electron that has crossed a thin foil, and aren't thresholds for a plasma's ions.", "an_ion_eV": {"He": 17.2, "Ne": 7.91, "Ar": 8.04, "Kr": 10.5, "Xe": 13.7}, "an_electron_keV": 87.7}, "tests_of_the_method": {"The frozen removal energy in r²SCAN on a Γ-centred 3×3 mesh": {"eV": 4.05, "difference_eV": -0.14, "difference_%": -3.4}}, "structure": {"about": "In Å, with atoms counted from 0.", "cell": [[11.281, 0.0, 0.0], [0.0, 11.281, 0.0], [0.0, 0.0, 22.0]], "symbols": ["Al", "Al", "Al", "Al", "Al", "Al", "Al", "Al", "Al", "Al", "Al", "Al", "Al", "Al", "Al", "Al", "Al", "Al", "Al", "Al", "Al", "Al", "Al", "Al", "Al", "Al", "Al", "Al", "Al", "Al", "Al", "Al", "Al", "Al", "Al", "Al", "Al", "Al", "Al", "Al", "Al", "Al", "Al", "Al", "Al", "Al", "Al", "Al", "Al", "Al", "Al", "Al", "Al", "Al", "Al", "Al", "Al", "Al", "Al", "Al", "Al", "Al", "Al", "Al", "Al", "Al", "Al", "Al", "Al", "Al", "Al", "Al", "Al", "Al", "Al", "Al", "Al", "Al", "Al", "Al"], "positions": [[1.41, 1.41, 2.0], [1.41, 4.23, 2.0], [1.41, 7.051, 2.0], [1.41, 9.871, 2.0], [4.23, 1.41, 2.0], [4.23, 4.23, 2.0], [4.23, 7.051, 2.0], [4.23, 9.871, 2.0], [7.051, 1.41, 2.0], [7.051, 4.23, 2.0], [7.051, 7.051, 2.0], [7.051, 9.871, 2.0], [9.871, 1.41, 2.0], [9.871, 4.23, 2.0], [9.871, 7.051, 2.0], [9.871, 9.871, 2.0], [2.82, 2.82, 3.994], [2.82, 5.64, 3.994], [2.82, 8.461, 3.994], [2.82, 0.0, 3.994], [5.64, 2.82, 3.994], [5.64, 5.64, 3.994], [5.64, 8.461, 3.994], [5.64, 0.0, 3.994], [8.461, 2.82, 3.994], [8.461, 5.64, 3.994], [8.461, 8.461, 3.994], [8.461, 0.0, 3.994], [0.0, 2.82, 3.994], [0.0, 5.64, 3.994], [0.0, 8.461, 3.994], [0.0, 0.0, 3.994], [4.23, 4.23, 6.074], [4.23, 7.051, 6.074], [4.23, 9.871, 6.074], [4.23, 1.41, 6.074], [7.051, 4.23, 6.074], [7.051, 7.051, 6.074], [7.051, 9.871, 6.074], [7.051, 1.41, 6.074], [9.871, 4.23, 6.074], [9.871, 7.051, 6.074], [9.871, 9.871, 6.074], [9.871, 1.41, 6.074], [1.41, 4.23, 6.074], [1.41, 7.051, 6.074], [1.41, 9.871, 6.074], [1.41, 1.41, 6.074], [5.64, 5.64, 8.151], [5.64, 8.461, 8.151], [5.64, 0.0, 8.151], [5.64, 2.82, 8.151], [8.461, 5.64, 8.151], [8.461, 8.461, 8.151], [8.461, 0.0, 8.151], [8.461, 2.82, 8.151], [0.0, 5.64, 8.151], [0.0, 8.461, 8.151], [0.0, 0.0, 8.151], [0.0, 2.82, 8.151], [2.82, 5.64, 8.151], [2.82, 8.461, 8.151], [2.82, 0.0, 8.151], [2.82, 2.82, 8.151], [7.051, 7.051, 10.186], [7.051, 9.871, 10.186], [7.051, 1.41, 10.186], [7.051, 4.23, 10.186], [9.871, 7.051, 10.186], [9.871, 9.871, 10.186], [9.871, 1.41, 10.186], [9.871, 4.23, 10.186], [1.41, 7.051, 10.186], [1.41, 9.871, 10.186], [1.41, 1.41, 10.186], [1.41, 4.23, 10.186], [4.23, 7.051, 10.186], [4.23, 9.871, 10.186], [4.23, 1.41, 10.186], [4.23, 4.23, 10.186]], "held_atoms": [0, 1, 2, 3, 4, 5, 6, 7, 8, 9, 10, 11, 12, 13, 14, 15, 16, 17, 18, 19, 20, 21, 22, 23, 24, 25, 26, 27, 28, 29, 30, 31], "kicked_atoms": [64], "direction_of_the_kick": [0.605, 0.47, 0.643], "moves_of_over_0.2_Å_by_the_end_of_the_trial_at_7.923_eV": {"Al 53": [0.03, -0.03, 0.23], "Al 64": [4.74, 4.65, 4.77], "Al 68": [0.22, 0.0, 0.09], "Al 69": [-0.01, -0.1, 0.36]}}, "run_times": ["r²SCAN relaxation in VASP (80 atoms): 1,183 s on 32 vCPUs (Intel Xeon).", "single point in VASP (r²SCAN), 8 runs (79 to 80 atoms): 179 to 698 s each on 32 vCPUs (AMD EPYC, Intel Xeon).", "single points of a free atom or molecule in VASP, in several spin states (r²SCAN) (1 atoms): 30 s on 16 vCPUs (AMD EPYC).", "a leg of a r²SCAN trajectory in VASP, 9 runs (80 atoms): 1,585 to 5,122 s each on 32 vCPUs (AMD EPYC, Intel Xeon).", "single points in VASP (r²SCAN, r²SCAN+rVV10, PBEsol, RPBE), 2 runs (79 to 80 atoms): 194 to 201 s each on 32 vCPUs (AMD EPYC).", "single points of a free atom or molecule in VASP, in several spin states (r²SCAN, r²SCAN+rVV10, PBEsol, RPBE) (1 atoms): 40 s on 16 vCPUs (AMD EPYC).", "r²SCAN single point in VASP, with Bader's charges by critic2 (80 atoms): 240 s on 32 vCPUs (AMD EPYC)."]}